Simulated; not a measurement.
{"property": "segregation of a dopant, solute or vacancy to a planar fault", "host": "Ag", "host_structure": "fcc", "fault": "coherent twin boundary on (1 1 1)", "guest": "Mg on a site of Ag", "series": ["Guests on sites of Ag at the coherent twin boundary on (1 1 1) in fcc Ag"], "definition": "A segregation energy is that of the cell with the guest at a site, less that with it at the reference, 7.1 Å from the fault's middle. A negative one means that the fault binds the guest.", "method": "r²SCAN in VASP 6.6.1, with plane waves and PAW, in a fixed periodic cell of 168 sites, in which the faults lie 17 Å apart and the guest 10.1 Å from its images. The learned potential PET-MAD, which knows no charge, relaxed 12 starts, with the guest or its neighbours pushed off each site. r²SCAN relaxed every atom, from each ideal site, with no shake to break a start's symmetry. It took the PAW files Ag and Mg, and our own optimiser moved the atoms. Any Bader charges are critic2's, on VASP's grid, and any moments are within the PAW spheres. The plane waves had a cutoff of 350 eV, with Gaussian smearing of 0.2 eV, and energies are taken to zero width. It was relaxed on 4×4×1 k-points, and its energy is on 6×6×2. Each final structure was run with and without spin, on the coarser mesh, and the lower state kept. PBEsol and RPBE repeated the main sites as single points on r²SCAN's structures, at 350 and 350 eV. The structures were scaled by 0.987 for PBEsol and 1.026 for RPBE, which brings the pure host to that functional's own volume. There is no spin–orbit coupling, and no vibration or temperature. Neighbours are listed out to 3.54 Å, or to 1.22 times the nearest one's distance if that is more. The clean fault's and the perfect crystal's values are from smaller cells, with their own meshes and cutoffs.", "known_errors": "No segregation energy has been checked directly. The changes that they imply in an intrinsic fault's energy missed their check against four measured alloys of Cu and Ag, with 5 to 10% of solute: all fell, as measured, but the median error was 75% (8 mJ/m²), and the three of Cu fell too far. Wider or longer cells, or denser k-meshes, moved the energies of ten substitutional solutes in nonmagnetic elemental metals by 0.005 eV (5%) on average, and at most by 0.02. Larger cells weren't tried in compounds. A search with three times the starts and no symmetry changed one of 13 cases drawn at random, none of them an interstitial, by over 0.01 eV. That was Ni in TiN, by 0.06, which can leave its site in several directions. A metal's expansion is an estimate, corrected by the finer mesh's stress and a guessed stiffness, and can differ by 0.05 Å from its relaxed structure's. Any checks and tests that are quoted were made in another program, our DFT code, on like cells. On six nonmagnetic solutes in metals, the two programs' segregation energies differed on average by 0.005 eV (6%) in r²SCAN, and 0.006 (9%) in PBEsol and RPBE.", "segregation_energy_on_the_site_nearest_the_fault's_middle_eV": {"r2SCAN": -0.012, "PBEsol": -0.015, "RPBE": -0.009}, "agreement": "A method is within 0.01 of zero, so the sign is unsure. They span 0.006, or 50% of their mean size.", "sites": [{"height_ang": 0.0, "segregation_energy_eV": {"r2SCAN": -0.012, "PBEsol": -0.015, "RPBE": -0.009}, "r2SCAN": {"without_the_guest": {"stacking": "hexagonal", "neighbours_ang": "6 Ag at 2.904, 6 Ag at 2.909"}, "neighbours_ang": "6 Ag at 2.901, 6 Ag at 2.906", "move_off_the_site_ang": 0.0, "bader_charge_e": 1.5, "segregation_on_the_coarser_mesh_eV": -0.008}}, {"height_ang": -2.38, "segregation_energy_eV": {"r2SCAN": -0.002, "PBEsol": -0.007, "RPBE": -0.002}, "r2SCAN": {"without_the_guest": {"stacking": "cubic", "neighbours_ang": "9 Ag at 2.904, 3 Ag at 2.909"}, "neighbours_ang": "6 Ag at 2.902, 6 Ag at 2.908", "move_off_the_site_ang": 0.0, "bader_charge_e": 1.5, "segregation_on_the_coarser_mesh_eV": -0.001}}, {"height_ang": -4.75, "segregation_energy_eV": {"r2SCAN": -0.001}, "r2SCAN": {"without_the_guest": {"stacking": "cubic", "neighbours_ang": "12 Ag at 2.905"}, "neighbours_ang": "12 Ag at 2.902", "move_off_the_site_ang": 0.0, "bader_charge_e": 1.5, "segregation_on_the_coarser_mesh_eV": 0.0}}, {"height_ang": -7.12, "role": "the reference", "stands_at_eV": 0.0, "r2SCAN": {"without_the_guest": {"stacking": "cubic", "neighbours_ang": "12 Ag at 2.905"}, "neighbours_ang": "12 Ag at 2.903", "move_off_the_site_ang": 0.0, "bader_charge_e": 1.5}}], "clean_fault_r2SCAN": {"energy_mJ_per_m2": 9.3, "expansion_along_the_normal_ang": 0.01, "volume_for_each_site_ang3": 17.33}, "perfect_crystal_r2SCAN": {"space_group": "Fm-3m (225)", "unstrained_cell_to_which_the_indices_refer": {"a_ang": 4.106, "b_ang": 4.106, "c_ang": 4.106, "alpha": 90.0, "beta": 90.0, "gamma": 90.0}, "bulk_modulus_at_fixed_shape_and_sites_GPa": 103}, "structures_r2SCAN": {"about": "The atoms are those nearest the guest, in Å from it, with z along the fault's normal.", "cell_ang": [[8.711, -5.029, 0.0], [0.0, 10.058, 0.0], [0.0, 0.0, 33.229]], "at_a_height_of_0.0_ang": ["Mg 0.000 0.000 0.000", "Ag 1.452 2.512 0.000", "Ag 2.901 0.002 0.000", "Ag -1.449 -2.513 0.000", "Ag 1.449 -2.513 0.000", "Ag -2.901 0.002 0.000", "Ag -1.452 2.512 0.000", "Ag 1.451 0.838 -2.375", "Ag 1.451 0.838 2.375", "Ag 0.000 -1.675 -2.375", "Ag 0.000 -1.675 2.375", "Ag -1.451 0.838 -2.375", "Ag -1.451 0.838 2.375", "Ag -2.901 -1.675 -2.375", "Ag -2.901 -1.675 2.375", "Ag 2.901 -1.675 -2.375", "Ag 2.901 -1.675 2.375", "Ag 0.000 3.350 -2.375", "Ag 0.000 3.350 2.375", "Ag -4.355 -2.514 0.000", "Ag 0.000 5.028 0.000", "Ag 4.355 -2.514 0.000", "Ag 1.451 -4.193 -2.378", "Ag 1.451 -4.193 2.378", "Ag -2.906 3.353 -2.378", "Ag -2.906 3.353 2.378", "Ag -1.451 -0.838 -4.750", "Ag -1.451 -0.838 4.750", "Ag 1.451 -0.838 -4.750", "Ag 1.451 -0.838 4.750"], "at_the_reference": ["Mg 0.000 0.000 0.000", "Ag 1.451 2.512 0.000", "Ag 2.901 0.000 0.000", "Ag -1.451 -2.512 0.000", "Ag 1.451 -2.512 0.000", "Ag -2.901 0.000 0.000", "Ag -1.451 2.512 0.000", "Ag 1.451 0.838 -2.372", "Ag 0.000 -1.676 -2.372", "Ag -1.451 0.838 -2.372", "Ag -1.451 -0.838 2.373", "Ag 1.451 -0.838 2.373", "Ag 0.000 1.676 2.373", "Ag 2.901 1.675 2.373", "Ag -2.901 -1.675 -2.373", "Ag 0.000 -3.350 2.373", "Ag 2.901 -1.675 -2.373", "Ag -2.901 1.675 2.373", "Ag 0.000 3.350 -2.373", "Ag 4.355 2.515 0.000", "Ag 0.000 -5.029 0.000", "Ag -4.355 2.515 0.000", "Ag 2.906 -3.353 2.374", "Ag 1.451 -4.193 -2.373", "Ag -1.451 4.193 2.374", "Ag -2.906 3.353 -2.373", "Ag 1.451 0.838 4.747", "Ag 0.000 -1.676 4.747", "Ag -1.451 0.838 4.747", "Ag -1.451 -0.838 -4.748"]}, "run_times": ["r²SCAN relaxation of the perfect crystal, in VASP (1 atoms): 360 s on 16 vCPUs (AMD EPYC).", "r²SCAN relaxation of a fault, with single points of it and of the perfect crystal, in VASP (14 atoms): 1,988 s on 32 vCPUs (AMD EPYC).", "a search of a guest's sites and forms on the learned potential PET-MAD (168 atoms): 42 s on 16 vCPUs (AMD EPYC).", "r²SCAN runs of the wide cell without a guest, in VASP, 2 runs (168 atoms): 4,866 to 20,328 s each on 32 vCPUs (AMD EPYC, Intel Xeon).", "r²SCAN relaxation and single point of a guest at one site, in VASP, 4 runs (168 atoms): 8,060 to 12,562 s each on 32 vCPUs (AMD EPYC, Intel Xeon).", "PBEsol search for the perfect crystal's volume, in VASP (1 atoms): 79 s on 16 vCPUs (AMD EPYC).", "PBEsol single points on r²SCAN's structures, in VASP, 3 runs (168 atoms): 3,447 to 5,880 s each on 32 vCPUs (AMD EPYC, Intel Xeon).", "RPBE search for the perfect crystal's volume, in VASP (1 atoms): 108 s on 16 vCPUs (AMD EPYC).", "RPBE single points on r²SCAN's structures, in VASP, 3 runs (168 atoms): 3,569 to 5,898 s each on 32 vCPUs (AMD EPYC)."]}